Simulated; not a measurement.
{"formula": "Y2Fe4RhB4", "space_group": "Fmmm", "property": "plasma frequency and Fermi velocity", "method": {"name": "r²SCAN", "program": "The DFT code and BoltzTraP2 26.3.1", "known_error": "In our tests on 28 metals, its plasma frequencies missed the measured ones by 13% in the median and were mostly too high, most of all in the magnets Fe and FeSn, at 1.7 and 2.6 times the measured."}, "notes": ["BoltzTraP2 interpolated the bands from 360 irreducible k-points. The sums over the Fermi surface are at 300 K, without spin–orbit coupling. The plasma frequency is Drude's, unscreened. All electrons are taken to have one mean free path λ, which isn't calculated. Correlations that make electrons heavier are left out.", "These are the figures of the magnetic order that is given, and can change much with that order.", "The remaining notes are on the crystal's structure and ground state.", "r²SCAN puts the magnetic metals Cr, Fe and Co too low in energy beside many of their compounds, so one that has been made can seem unstable, most of all where that element is among its competing phases.", "r²SCAN can give a metal moments that are too large, or that the real one lacks, and can choose the wrong order."], "values": {"plasma_frequency_eV": 2.32, "rms_fermi_velocity_1e5_m_per_s": 2.52, "resistivity_times_mean_free_path_1e-16_ohm_m2": 26.5, "lowest_plasma_frequency_eV": 2.07, "highest_plasma_frequency_eV": 2.69, "resistivity_times_mean_free_path_along_best_axis_1e-16_ohm_m2": 19.8, "resistivity_times_mean_free_path_along_worst_axis_1e-16_ohm_m2": 38.5, "spin_polarisation_of_current_percent": 5}, "structure": {"cell": {"a": 5.036, "b": 9.782, "c": 10.833}, "sites": [["Y", "8i", 0, 0, 0.3503], ["Fe", "8e", 0.25, 0.25, 0], ["Fe", "8f", 0.25, 0.25, 0.25], ["Rh", "4a", 0, 0, 0], ["B", "16m", 0, 0.1613, 0.1376]], "relaxed_in": "r²SCAN", "starting_structure": "a calculated one from the Open Quantum Materials Database"}, "ground_state": {"method": "r²SCAN", "program": "dft", "energy_above_hull_meV_per_atom": 72, "magnetic_order": "ferrimagnetic"}, "notes_on_the_results": {"notes": ["The plasma frequency is 2.69 eV along a, 2.15 along b and 2.07 along c, with a root mean square of 2.32.", "The resistivity times λ is 19.8 × 10⁻¹⁶ Ω m² along a, 27.2 along b and 38.5 along c, with a harmonic mean of 26.5.", "The mean plasma frequency is 1.68 eV for the majority spin and 1.60 eV for the minority spin, which add in squares. In these sums the two spins have 0.21 and 0.18 states per eV and atom, with root-mean-square velocities of 2.47 and 2.58 × 10⁵ m/s. With one relaxation time, the current's spin polarisation is 5%, in favour of the majority spin."]}, "run_times": {"this_property": ["r²SCAN single point with band energies, 5 runs (22 atoms, 384 k-points, spin-polarised): from 45 s (bands at 65 k-points) to 1.7 min (bands at 360 k-points) on 16 vCPUs (AMD EPYC), summing to 6.4 min.", "BoltzTraP2, band interpolation and Boltzmann transport, 3 runs (22 atoms, 22 bands): from 4 s (65 irreducible k-points) to 6 s (360 irreducible k-points) on 4 vCPUs (AMD EPYC), summing to 15 s.", "Together these used 1.7 vCPU-hours."]}}